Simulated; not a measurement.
{"title": "Selective deposition: binding and first reactions of MoCl₅ [molybdenum pentachloride] on bare Cu(100)", "notation": "A star marks what is bound to the surface.", "series": [{"series": "Selective deposition: MoCl₅ [molybdenum pentachloride] on each surface", "what_changes": "the surface"}, {"series": "Selective deposition: each precursor on bare Cu(100)", "what_changes": "the precursor"}], "method": {"slab": "The slab was cut from the bulk crystal, with 4 atomic layers. The lowest 2 are held at the bulk's places. For this record DFT relaxed all but the 32 held atoms of the slab's 64 (Cu₆₄), in a periodic cell of 10.07 by 10.07 Å at 90° (1.01 nm²) that is 25 Å high.", "dft": "Plane-wave PAW DFT, with a cutoff of 510 eV (around which the plane waves fade out), a 4×4 mesh of k-points shifted from Γ by 0.5 and 0.5 of a step, Gaussian smearing of 0.2 eV and a dipole correction. Each gas is one molecule in a box, at the same cutoff. Structures were converged on r²SCAN+rVV10's own forces, to 0.03 eV/Å unless a doubt says otherwise, by our optimiser, in which a learned potential only chooses the next point. Each energy is then a single point with a search for lower electronic states, magnetic ones included. The values in optB88-vdW, rev-vdW-DF2 and RPBE are such single points on r²SCAN+rVV10's structures, and not those methods' own minima or saddles. RPBE has no dispersion term, so can put a state that dispersion binds, as it does a large adsorbed molecule, far too high.", "search_for_poses": "Poses of the whole molecule were proposed by the learned potential PET-MAD-S 1.6.0 and another learned potential, from 208 starts and by brief heating. DFT relaxed 6 of the lowest. The bound state is the lowest that stayed whole, of those and of the reactions' own starts, and a lower one may exist.", "search_for_reactions": "The sorts of reaction were chosen by rule, from the molecule's groups and the face's sites. Each was searched with the potential PET-MAD (PET-MAD-S 1.6, learned from r²SCAN without spin), with D3(BJ) added, from many docked starts at a few sites of each kind and from the lowest poses, by climbing from half-made bonds and by driving them. DFT followed the likeliest paths of the likeliest sorts, going by their tops and by how firmly their products are held. A product is its own path's, and a lower one may lie at another site. A saddle has a negative curvature in DFT, and was followed down on both sides. No barrier was searched for between the gas, the bound state and a path's own start. A lower path, or another reaction altogether, may exist.", "warnings": "The optimiser's points go through the program's interface for dynamics, which can warn of a trajectory's energy whenever the search jumps to an unrelated structure. A real change of electronic state at a given structure shows against its single point, and is then listed as a doubt.", "states": "All of these are r²SCAN+rVV10's, unless a key names another method. An atom's number is its place in the cell, and a bonded neighbour is any atom within about 1.3 times the sum of the covalent radii, which at a saddle can be a mere contact. Energies count from the surface before the step, with any arriving gas far away. An imaginary wavenumber is from DFT's curvature along a direction that the optimiser's model gave, so its size is a lower limit. Atoms' moments are Hirshfeld's. Where a molecule has no bound empty level, its LUMO is a state of its box. A d band's centre is taken from 10 eV below the Fermi level to 5 eV above. The dipole is the whole cell's, and is positive where its positive end is on top. Lists of vibrations hold the other atoms still, and so can give a smaller imaginary one. Positions are those of the molecule and the atoms that hold it, with the vacuum along +z."}, "known_errors": ["This method's transition states missed our check against measurements: r²SCAN+rVV10 put 18 of 19, mostly of small molecules on silicon and metals, lower against the gas than experiments do, and was off by 0.38 eV on average (76% of their mean size, or 3.7 decades in a rate at 250 °C), and rev-vdW-DF2 by 0.30 eV (59%). A second check judged r²SCAN+rVV10's mean errors by pass marks that we fixed beforehand. Its measurements are mostly of small molecules, and its desorptions mostly of weakly bound ones, near 200 K. The 55 free-energy barriers to desorption from metals were 22% off, mostly too high, which passes, but is no better than guessing one value for all (rev-vdW-DF2 was 30% off, mostly too low, and misses). Without Au and Ag r²SCAN+rVV10's error is 32%, which would miss. The 31 on bare oxides and graphite were 18% off, which passes (rev-vdW-DF2 was 29% off, and misses). The 20 prefactors of desorption were 1.5 decades off, mostly too high, which only just passes, but is no better than guessing one value for all. The 16 free-energy barriers to a first reaction on metals were 26% off, mostly too low, which misses (rev-vdW-DF2 was 26% off, mostly too low, and misses). The 14 free-energy barriers to a layer's decomposition on metals were 51% off, mostly too high, which misses, and is no better than guessing one value for all (rev-vdW-DF2 was 50% off, and misses). The worst was four times too high, in a perfect layer that left its fragments no free site, and 3 more layers gave no value. The 10 chances that a precursor reacts at a collision were 4.2 decades off, too high in 8, which misses, and is no better than guessing one value for all (rev-vdW-DF2 was 4.0 decades off, too high in 8, and misses). About half of those references are our estimates from the dose that saturates a face, whereas the calculation is for its best site. The 12 chances that H₂ or CH₄ reacts at a collision with a metal were 1.6 decades off, too high in 12, which passes (rev-vdW-DF2 was 1.0 decades off, too high in 10, and passes). The 43 full layers' densities were 27% off, which misses. On metals the outcome was right for 42 of 43 molecules that react on heating, and 18 of 27 that leave whole, which misses. Another 5 of its slowest cases hadn't ended. No rate was checked for a precursor of Mo, Ru or Hf, on a native oxide, or for any precursor on a layer.", "In r²SCAN+rVV10, 39 bound states moved by 0.02 eV on average (1% of the binding), and by 0.2 eV at most. The tops of 34 fastest reactions moved by 0.11 eV (11% of the barrier): four were lower by 0.1 to 0.5 eV, and three were higher, the worst by 0.8 and 1.2 eV. Once a slower reaction's top fell by 0.5 eV, which made it the fastest. Both searches share their potentials and their rules for sites, so they can miss the same path.", "Outside the rates, energies are electronic ones, extrapolated to no smearing, with no zero-point, thermal or entropy terms and no spin–orbit coupling. They hold for this slab and coverage, and the slab's size wasn't varied for this case.", "The face is one ideal slab, without steps, defects or impurities other than any that its description names, and it carries one such molecule in each cell.", "These are calculated steps on ideal slabs, and no forecast of whether or where a film grows, even where the methods agree. A rule that we built on such steps called 22 of 50 published cases of selective deposition rightly (44%), where always saying “no selectivity” gets 25."], "binding": {"value": {"quantity": "adsorption energy, which is negative where it binds. With its sign turned it's the barrier to desorption, if none lies in the way of adsorption", "eV": {"r²SCAN+rVV10": -4.44, "optB88-vdW": -3.24, "rev-vdW-DF2": -3.18, "RPBE": -1.52}, "agreement": "The slab's 3 methods with dispersion agree on the sign, and span 1.26 eV, or 28% of r²SCAN+rVV10's value. RPBE, without dispersion, has the same sign as r²SCAN+rVV10."}, "relaxed_poses_above_the_lowest_in_r²SCAN+rVV10_eV": "0.00, 0.01, 0.01, 0.01, 0.01, 0.01. These are the relaxations' own energies, before any search for a lower magnetic state.", "held_by": "6 bonds between its Cl and the face's Cu and 4 bonds between its Mo and the face's Cu", "shortest_distances_Å": {"its Cl to the face's Cu": 2.28, "its Mo to the face's Cu": 2.75}, "its_most_stretched_bond": "Mo–Cl, by 14%", "states": {"the surface alone": {"bonded_neighbours_Å": {"Cu58": "8 Cu at 2.48 to 2.52", "Cu59": "8 Cu at 2.49 to 2.52"}, "bader_charges_e": {"Cu58": -0.02, "Cu59": -0.02}, "work_function_eV": 4.66, "d_band_centres_from_the_fermi_level_eV": {"Cu58": -2.52, "Cu59": -2.52}, "dipole_e_Å": 0.01}, "the free molecule": {"bonded_neighbours_Å": {"Mo65": "Cl70 2.22, Cl69 2.24, Cl66 2.24, Cl68 2.31, Cl67 2.31", "Cl66": "Mo65 2.24", "Cl67": "Mo65 2.31"}, "bader_charges_e": {"Mo65": 2.08, "Cl66": -0.39, "Cl67": -0.46}, "moments_muB": {"molecule": 1.0, "Mo65": 0.79}, "homo_lumo_gap_eV": {"r²SCAN+rVV10": 0.49}}, "the bound molecule": {"bonded_neighbours_Å": {"Cu58": "Cl66 2.28, 8 Cu at 2.52 to 2.56, Mo65 3.03", "Cu59": "Cl67 2.28, 8 Cu at 2.52 to 2.56, Mo65 3.05", "Mo65": "Cl69 2.31, Cl67 2.44, Cl66 2.44, Cl70 2.53, Cl68 2.54, Cu54 2.75, Cu55 2.77, Cu58 3.03, Cu59 3.05", "Cl66": "Cu58 2.28, Mo65 2.44", "Cl67": "Cu59 2.28, Mo65 2.44"}, "bader_charges_e": {"Cu58": 0.15, "Cu59": 0.15, "Mo65": 1.51, "Cl66": -0.56, "Cl67": -0.56, "sum over the atoms from the gas": -1.25}, "moments_muB": {"cell": 2.88, "Cu58": 0.02, "Cu59": 0.02, "Mo65": 2.23, "Cl66": 0.08, "Cl67": 0.08}, "work_function_eV": 5.81, "dipole_e_Å": -0.68}}, "vibrations": {"method": "r²SCAN+rVV10, harmonic, with imaginary wavenumbers written as negative", "moving_atoms": "Cl5Mo", "zero_point_energy_less_the_reactants_eV": -0.0, "wavenumbers_per_cm": [372, 274, 271, 228, 222, 207, 194, 181, 172, 132, 120, 112, 98, 86, 80, 40, 38, 26]}, "positions_Å": "Cu50 -5.05 7.53 11.39; Cu51 -5.05 10.09 11.39; Cu54 -2.50 7.54 11.29; Cu55 -2.50 10.09 11.30; Cu58 0.02 7.54 11.41; Cu59 0.02 10.08 11.42; Mo65 -1.68 8.78 13.60; Cl66 0.02 7.03 13.63; Cl67 0.03 10.51 13.66; Cl68 -3.53 7.07 13.33; Cl69 -2.00 8.76 15.88; Cl70 -3.53 10.49 13.36"}, "reactions": [{"sort": "scission of its Mo–Cl bond", "equation": "MoCl₅ → MoCl₄* + Cl*", "reacting_bonds": {"where_the_path's_search_began": "with only the ligand brought to a Cu atom bonded to eight Cu", "bonds_to_break": ["Mo65–Cl66"], "pairs_that_the_search_drew_together": ["Cl66–Cu49"]}, "outcome": "4 saddles were found on the path.", "doubts": ["Some of these results are doubtful; see the notes after them."], "values": [{"quantity": "barrier, from the bound molecule to the highest saddle", "eV": {"r²SCAN+rVV10": 0.25, "optB88-vdW": 0.23, "rev-vdW-DF2": 0.22, "RPBE": 0.22}, "agreement": "The slab's 3 methods with dispersion span 0.03 eV, or 12% of r²SCAN+rVV10's value."}, {"quantity": "energy of the highest saddle, from the reactants apart", "eV": {"r²SCAN+rVV10": -4.2, "optB88-vdW": -3.01, "rev-vdW-DF2": -2.96, "RPBE": -1.3}, "agreement": "The slab's 3 methods with dispersion agree on the sign, and span 1.24 eV, or 30% of r²SCAN+rVV10's value. RPBE, without dispersion, has the same sign as r²SCAN+rVV10."}, {"quantity": "reaction energy with all the products on the surface, from the reactants apart", "eV": {"r²SCAN+rVV10": -4.84, "optB88-vdW": -3.47, "rev-vdW-DF2": -3.41, "RPBE": -1.64}, "agreement": "The slab's 3 methods with dispersion agree on the sign, and span 1.43 eV, or 30% of r²SCAN+rVV10's value. RPBE, without dispersion, has the same sign as r²SCAN+rVV10."}], "notes": ["Where two minima follow each other on the path, the saddle between them wasn't located. They can differ in conformation or in bonding.", "In the potential, 1 of the 35 paths that were found reached the product with no saddle."], "states": [{"state": "the path's start", "is": "a minimum", "energy_eV": -4.44, "lengths_Å": {"Mo65–Cl66": 2.55, "Cl66–Cu49": 2.48}, "bonded_neighbours_Å": {"Cu49": "Cl66 2.48, 8 Cu at 2.48 to 2.57", "Mo65": "Cl69 2.31, Cl70 2.44, Cl68 2.44, Cl67 2.54, Cl66 2.55, Cu50 2.74, Cu54 2.76, Cu51 3.03, Cu55 3.06", "Cl66": "Cu50 2.35, Cu49 2.48, Mo65 2.55"}, "bader_charges_e": {"Cu49": 0.14, "Mo65": 1.5, "Cl66": -0.56, "sum over the atoms from the gas": -1.25}, "moments_muB": {"cell": 2.88, "Cu49": 0.0, "Mo65": 2.23, "Cl66": 0.06}, "work_function_eV": 5.8, "dipole_e_Å": -0.67, "other_bonds_since_the_reactants": "Cu50–Mo65, Cu50–Cl66, Cu51–Mo65, Cu51–Cl68, Cu53–Cl67, Cu54–Mo65, Cu54–Cl67, Cu55–Mo65 and 1 more formed"}, {"state": "saddle 1", "is": "a saddle", "energy_eV": -4.2, "lengths_Å": {"Mo65–Cl66": 3.61, "Cl66–Cu49": 2.42}, "imaginary_wavenumber_per_cm": 32, "bonded_neighbours_Å": {"Cu49": "Cl66 2.42, 8 Cu at 2.46 to 2.58", "Mo65": "Cl69 2.28, Cl70 2.37, Cl68 2.46, Cl67 2.49, Cu50 2.74, Cu51 2.82, Cu54 2.84, Cu55 2.94", "Cl66": "Cu61 2.38, Cu49 2.42, Cu62 2.49, Cu50 2.55"}, "bader_charges_e": {"Cu49": 0.14, "Mo65": 1.42, "Cl66": -0.55, "sum over the atoms from the gas": -1.32}, "moments_muB": {"cell": 2.74, "Cu49": 0.0, "Mo65": 2.15, "Cl66": 0.01}, "work_function_eV": 5.43, "dipole_e_Å": -0.46, "other_bonds_since_the_reactants": "Cu50–Mo65, Cu50–Cl66, Cu51–Mo65, Cu51–Cl68, Cu54–Mo65, Cu54–Cl67, Cu55–Mo65, Cu55–Cl70 and 2 more formed"}, {"state": "intermediate 1", "is": "a minimum", "energy_eV": -4.91, "lengths_Å": {"Mo65–Cl66": 5.35, "Cl66–Cu49": 2.43}, "other_bonds_since_the_reactants": "Cu50–Cl66, Cu51–Mo65, Cu51–Cl69, Cu54–Cl67, Cu55–Mo65, Cu56–Cl68, Cu59–Cl70, Cu61–Cl66 and 1 more formed"}, {"state": "intermediate 2", "is": "a minimum", "energy_eV": -4.91, "lengths_Å": {"Mo65–Cl66": 5.67, "Cl66–Cu49": 2.45}, "bonded_neighbours_Å": {"Cu49": "Cl66 2.45, 8 Cu at 2.48 to 2.58", "Mo65": "Cu55 2.43, Cu56 3.10, Cl69 2.44, Cl68 2.44, Cl67 2.48, Cl70 2.48", "Cl66": "Cu61 2.41, Cu49 2.45, Cu62 2.45, Cu50 2.47"}, "bader_charges_e": {"Cu49": 0.14, "Mo65": 1.28, "Cl66": -0.56, "sum over the atoms from the gas": -1.67}, "moments_muB": {"cell": 3.12, "Cu49": 0.0, "Mo65": 2.63, "Cl66": 0.0}, "work_function_eV": 4.93, "dipole_e_Å": -0.19, "other_bonds_since_the_reactants": "Cu50–Cl66, Cu51–Cl69, Cu54–Cl67, Cu55–Mo65, Cu56–Mo65, Cu56–Cl68, Cu59–Cl70, Cu60–Cl70 and 2 more formed"}, {"state": "saddle 2", "is": "a saddle", "energy_eV": -4.81, "lengths_Å": {"Mo65–Cl66": 6.18, "Cl66–Cu49": 2.26}, "imaginary_wavenumber_per_cm": 18, "bonded_neighbours_Å": {"Cu49": "Cl66 2.26, 8 Cu at 2.48 to 2.64", "Mo65": "Cu55 2.41, Cl67 2.45, Cl70 2.46, Cl69 2.48, Cl68 2.48", "Cl66": "Cu49 2.26, Cu61 2.28"}, "bader_charges_e": {"Cu49": 0.18, "Mo65": 1.27, "Cl66": -0.56, "sum over the atoms from the gas": -1.68}, "moments_muB": {"cell": 3.14, "Cu49": 0.0, "Mo65": 2.65, "Cl66": 0.0}, "work_function_eV": 4.97, "dipole_e_Å": -0.21, "other_bonds_since_the_reactants": "Cu50–Cl69, Cu51–Cl69, Cu52–Cl68, Cu54–Cl67, Cu55–Mo65, Cu56–Cl68, Cu59–Cl70 and Cu61–Cl66 formed"}, {"state": "intermediate 3", "is": "a minimum", "energy_eV": -4.91, "lengths_Å": {"Mo65–Cl66": 5.71, "Cl66–Cu49": 2.44}, "bonded_neighbours_Å": {"Cu49": "Cl66 2.44, 8 Cu at 2.46 to 2.58", "Mo65": "Cu55 2.43, Cu59 3.12, Cl70 2.44, Cl68 2.45, Cl67 2.47, Cl69 2.49", "Cl66": "Cu61 2.42, Cu49 2.44, Cu64 2.45, Cu52 2.47"}, "bader_charges_e": {"Cu49": 0.13, "Mo65": 1.28, "Cl66": -0.56, "sum over the atoms from the gas": -1.67}, "moments_muB": {"cell": 3.12, "Cu49": 0.0, "Mo65": 2.63, "Cl66": 0.0}, "work_function_eV": 4.92, "dipole_e_Å": -0.18, "other_bonds_since_the_reactants": "Cu50–Cl69, Cu51–Cl69, Cu52–Cl66, Cu54–Cl67, Cu55–Mo65, Cu56–Cl68, Cu58–Cl67, Cu59–Mo65 and 3 more formed"}, {"state": "saddle 3", "is": "a saddle", "energy_eV": -4.72, "lengths_Å": {"Mo65–Cl66": 5.95, "Cl66–Cu49": 2.44}, "imaginary_wavenumber_per_cm": 42, "bonded_neighbours_Å": {"Cu49": "Cl66 2.44, 8 Cu at 2.47 to 2.59", "Mo65": "Cl69 2.45, Cl70 2.46, Cl68 2.46, Cl67 2.47, Cu55 2.48, Cu54 2.85", "Cl66": "Cu61 2.35, Cu49 2.44, Cu64 2.46, Cu52 2.55"}, "bader_charges_e": {"Cu49": 0.14, "Mo65": 1.26, "Cl66": -0.56, "sum over the atoms from the gas": -1.7}, "moments_muB": {"cell": 3.18, "Cu49": 0.0, "Mo65": 2.67, "Cl66": 0.0}, "work_function_eV": 4.95, "dipole_e_Å": -0.19, "other_bonds_since_the_reactants": "Cu50–Cl69, Cu52–Cl66, Cu52–Cl68, Cu54–Mo65, Cu54–Cl67, Cu55–Mo65, Cu58–Cl67, Cu59–Cl70 and 2 more formed"}, {"state": "intermediate 4", "is": "a minimum", "energy_eV": -4.88, "lengths_Å": {"Mo65–Cl66": 5.92, "Cl66–Cu49": 2.49}, "other_bonds_since_the_reactants": "Cu50–Mo65, Cu50–Cl69, Cu51–Mo65, Cu51–Cl68, Cu52–Cl66, Cu54–Mo65, Cu54–Cl67, Cu55–Mo65 and 5 more formed"}, {"state": "saddle 4", "is": "a saddle", "energy_eV": -4.75, "lengths_Å": {"Mo65–Cl66": 6.44, "Cl66–Cu49": 3.58}, "imaginary_wavenumber_per_cm": 34, "bonded_neighbours_Å": {"Cu49": "8 Cu at 2.46 to 2.56", "Mo65": "Cl68 2.44, Cl69 2.44, Cl70 2.45, Cl67 2.46, Cu54 2.73, Cu55 2.77, Cu50 2.80, Cu51 2.84", "Cl66": "Cu64 2.26, Cu61 2.27"}, "bader_charges_e": {"Cu49": 0.06, "Mo65": 1.25, "Cl66": -0.55, "sum over the atoms from the gas": -1.64}, "moments_muB": {"cell": 3.22, "Cu49": 0.0, "Mo65": 2.65, "Cl66": 0.0}, "work_function_eV": 5.1, "dipole_e_Å": -0.28, "other_bonds_since_the_reactants": "Cu50–Mo65, Cu50–Cl69, Cu51–Mo65, Cu51–Cl68, Cu54–Mo65, Cu54–Cl67, Cu55–Mo65, Cu55–Cl70 and 2 more formed"}, {"state": "the path's end", "is": "a minimum", "energy_eV": -4.84, "lengths_Å": {"Mo65–Cl66": 7.08, "Cl66–Cu49": 4.34}, "bonded_neighbours_Å": {"Cu49": "8 Cu at 2.46 to 2.52", "Mo65": "Cl68 2.44, Cl69 2.45, Cl70 2.45, Cl67 2.45, Cu54 2.75, Cu55 2.78, Cu50 2.79, Cu51 2.81", "Cl66": "Cu60 2.45, Cu57 2.45, Cu64 2.46, Cu61 2.46"}, "bader_charges_e": {"Cu49": 0.04, "Mo65": 1.25, "Cl66": -0.56, "sum over the atoms from the gas": -1.66}, "moments_muB": {"cell": 3.23, "Cu49": 0.0, "Mo65": 2.65, "Cl66": 0.0}, "work_function_eV": 5.01, "dipole_e_Å": -0.23, "other_bonds_since_the_reactants": "Cu50–Mo65, Cu50–Cl69, Cu51–Mo65, Cu51–Cl68, Cu54–Mo65, Cu54–Cl67, Cu55–Mo65, Cu55–Cl70 and 4 more formed"}], "vibrations_at_its_top": {"method": "r²SCAN+rVV10, harmonic, with imaginary wavenumbers written as negative", "moving_atoms": "Cl5Mo", "zero_point_energy_less_the_reactants_eV": -0.01, "wavenumbers_per_cm": [383, 302, 267, 241, 205, 189, 175, 167, 118, 111, 105, 98, 91, 81, 42, 36, 31, -26]}, "positions_Å": {"saddle 1": "Cu49 5.04 5.00 11.35; Cu50 5.04 7.58 11.36; Cu51 5.02 10.05 11.38; Cu54 7.56 7.57 11.36; Cu55 7.58 10.11 11.38; Cu61 2.47 4.99 11.36; Cu62 2.50 7.57 11.35; Mo65 6.19 8.72 13.57; Cl66 3.71 6.17 13.01; Cl67 7.61 6.67 13.50; Cl68 4.71 10.68 13.58; Cl69 5.34 8.06 15.59; Cl70 8.10 10.13 13.64", "the path's end": "Cu49 5.05 5.01 11.30; Cu50 5.01 7.53 11.38; Cu51 5.01 10.10 11.39; Cu54 7.58 7.53 11.36; Cu55 7.58 10.10 11.37; Cu57 10.05 5.05 11.34; Cu60 10.05 12.57 11.34; Cu61 2.54 5.05 11.34; Cu64 2.54 2.50 11.34; Mo65 6.34 8.78 13.48; Cl66 1.26 3.77 13.00; Cl67 8.05 7.03 13.59; Cl68 4.64 10.53 13.64; Cl69 4.60 7.08 13.63; Cl70 8.11 10.48 13.61"}, "notes_on_the_results": {"doubts": ["At saddle 1 none of the step's own bonds is clearly forming or breaking: each is either well beyond a bond's length or little changed by the unstable mode, in which Cl68 moves most. So it's either a very loose saddle or that of another motion on the way, such as a group's turning. Values that rest on it are this path's, and a better path may lie lower."]}}], "rates": {"about": "Rates are by transition-state theory, from each named method's energies on r²SCAN+rVV10's structures, with a value for each temperature. The spread is the range of the methods' logarithms. rev-vdW-DF2 and optB88-vdW are close kin, so their agreement shows little. Gases are ideal, with their translation, rigid rotation, symmetry number and spin. Calculated vibrations are r²SCAN+rVV10's harmonic ones, of the whole molecule and of the surface's light atoms that it engages. A small imaginary one counts as real, and any under 50 cm⁻¹ is raised to that. Every site is taken to cover 0.2 nm², to match the calculated one, to ignore its neighbours and to trap each molecule that strikes it while it's empty. Desorption follows from that by detailed balance. “At once” marks a constant over kT/h, about 10¹³ s⁻¹, where this theory fails and no spread is given. A reaction's rate is how fast an unreacted site is converted for good, if that were its only reaction. A product can fall back until its by-product leaves, or until a further step uses it up, which is assumed to take a second. Only the time that a site spends unreacted is counted, so a rate can exceed that step's. The rate includes the wait for a molecule, so it can't exceed the collisions, and methods that all reach that limit may still differ on the barrier. Tunnelling, other conformers and a weakly bound molecule's free gliding are left out, so the spread isn't the whole error. These are single steps on an ideal face, and not rates of growth.", "celsius": [150, 250, 350, 450], "gas_pressure_Pa": 10, "log10_collisions_with_a_site_per_second": [4.2, 4.1, 4.1, 4.1], "the_whole_molecule": {"vibrations": "calculated", "entropy_of_adsorption_J_per_mol_K_at_250_C_and_1_bar": -184, "desorption": {"log10_prefactor_per_second_at_250_C": 17.5, "arrhenius_activation_energy_eV_at_250_C": {"r²SCAN+rVV10": 4.34, "rev-vdW-DF2": 3.07, "optB88-vdW": 3.14}, "log10_rate_constant_per_second": {"r²SCAN+rVV10": [-34.2, -24.3, -17.6, -12.8], "rev-vdW-DF2": [-19.1, -12.1, -7.4, -4.0], "optB88-vdW": [-19.9, -12.7, -7.9, -4.4], "spread": [15.1, 12.2, 10.2, 8.8]}}, "log10_share_of_sites_taken_if_it_did_not_react": {"r²SCAN+rVV10": [0.0, 0.0, 0.0, 0.0], "rev-vdW-DF2": [0.0, 0.0, 0.0, 0.0], "optB88-vdW": [0.0, 0.0, 0.0, 0.0], "spread": [0.0, 0.0, 0.0, 0.0]}}, "reactions": [{"equation": "MoCl₅ → MoCl₄* + Cl*", "note": "By r²SCAN+rVV10 at 350 °C its product mostly falls back, so its rate rests on the assumed further step, and would be higher if that is quicker, as when its parts move apart on the metal or one of them desorbs.", "vibrations": "calculated", "over_its_transition_state_from_the_bound_molecule": {"log10_prefactor_per_second_at_250_C": 12.9, "arrhenius_activation_energy_eV_at_250_C": {"r²SCAN+rVV10": 0.25, "rev-vdW-DF2": 0.22, "optB88-vdW": 0.23}, "log10_rate_constant_per_second": {"r²SCAN+rVV10": [9.9, 10.5, 10.9, 11.2], "rev-vdW-DF2": [10.2, 10.7, 11.1, 11.3], "optB88-vdW": [10.1, 10.6, 11.0, 11.2], "spread": [0.3, 0.2, 0.2, 0.1]}}, "log10_reverse_rate_constant_per_second": {"r²SCAN+rVV10": [4.8, 6.2, 7.2, 8.0], "rev-vdW-DF2": [7.0, 8.1, 8.8, 9.3], "optB88-vdW": [6.9, 8.0, 8.7, 9.2], "spread": [2.2, 1.9, 1.6, 1.3]}, "log10_rate_of_first_reaching_its_product_per_site_per_second": {"r²SCAN+rVV10": [4.2, 4.1, 4.1, 4.1], "rev-vdW-DF2": [4.2, 4.1, 4.1, 4.1], "optB88-vdW": [4.2, 4.1, 4.1, 4.1], "spread": [0.0, 0.0, 0.0, 0.0]}, "log10_rate_per_site_per_second": {"r²SCAN+rVV10": [4.1, 3.9, 3.5, 3.1], "rev-vdW-DF2": [3.2, 2.6, 2.3, 2.0], "optB88-vdW": [3.1, 2.6, 2.3, 2.0], "spread": [1.0, 1.3, 1.2, 1.1]}}]}, "run_times": ["placing of the adsorbate's starts, by geometry alone: 3 s on 4 vCPUs (AMD EPYC).", "relaxations with a learned potential, and not DFT, 2 runs (70 atoms): 1 to 16 s each on one shared H100.", "anneals by molecular dynamics, and relaxations with a learned potential, and not DFT, 2 runs (70 atoms): 54 to 67 s each on one shared H100.", "search for poses with the learned potential PET-MAD-S 1.6.0 and D3 (70 atoms): 896 s on 16 vCPUs (AMD EPYC).", "r²SCAN+rVV10 relaxation, with the learned potential PET-MAD choosing the steps (64 atoms): 86 s on 16 vCPUs (AMD EPYC).", "r²SCAN+rVV10 single point, with a search for lower electronic states (64 atoms): 467 s on 16 vCPUs (AMD EPYC).", "r²SCAN+rVV10 relaxation of a molecule in the DFT code, with the learned potential PET-MAD choosing the steps (6 atoms): 102 s on 8 vCPUs (AMD EPYC).", "r²SCAN+rVV10 single point of a molecule in the DFT code, with a search for lower electronic states (6 atoms): 49 s on 8 vCPUs (AMD EPYC).", "r²SCAN+rVV10 relaxation, with the learned potential PET-MAD choosing the steps, 7 runs (70 atoms): 388 to 515 s each on 32 vCPUs (AMD EPYC).", "r²SCAN+rVV10 single point, with a search for lower electronic states, 12 runs (70 atoms): 289 to 700 s each on 32 vCPUs (AMD EPYC, Intel Xeon).", "search for the step's paths with the learned potential PET-MAD and D3(BJ) (70 atoms): 961 s on 16 vCPUs (Intel Xeon).", "r²SCAN+rVV10 search for saddles and their ends in the DFT code, with the learned potential PET-MAD choosing the steps (70 atoms): 24,520 s on 32 vCPUs (AMD EPYC).", "rev-vdW-DF2 single point of a molecule in the DFT code, with a search for lower electronic states (6 atoms): 35 s on 8 vCPUs (AMD EPYC).", "optB88-vdW single point of a molecule in the DFT code, with a search for lower electronic states (6 atoms): 52 s on 8 vCPUs (AMD EPYC).", "RPBE single point of a molecule in the DFT code, with a search for lower electronic states (6 atoms): 34 s on 8 vCPUs (Intel Xeon).", "rev-vdW-DF2 single point, with a search for lower electronic states (64 atoms): 282 s on 16 vCPUs (AMD EPYC).", "optB88-vdW single point, with a search for lower electronic states (64 atoms): 221 s on 16 vCPUs (AMD EPYC).", "RPBE single point, with a search for lower electronic states (64 atoms): 200 s on 16 vCPUs (AMD EPYC).", "rev-vdW-DF2 single points on 8 structures in the DFT code, with a search for lower electronic states (70 atoms): 2,217 s on 32 vCPUs (Intel Xeon).", "optB88-vdW single points on 8 structures in the DFT code, with a search for lower electronic states (70 atoms): 2,600 s on 32 vCPUs (Intel Xeon).", "RPBE single points on 8 structures in the DFT code, with a search for lower electronic states (70 atoms): 1,862 s on 32 vCPUs (AMD EPYC).", "r²SCAN+rVV10 force constants by finite differences in the DFT code, 3 runs (70 atoms): 2,401 to 5,001 s each on 32 vCPUs (AMD EPYC, Intel Xeon).", "r²SCAN+rVV10 force constants by finite differences in the DFT code (6 atoms): 429 s on 8 vCPUs (AMD EPYC).", "rev-vdW-DF2 single point, with a search for lower electronic states (70 atoms): 253 s on 32 vCPUs (AMD EPYC).", "optB88-vdW single point, with a search for lower electronic states (70 atoms): 545 s on 32 vCPUs (Intel Xeon).", "RPBE single point, with a search for lower electronic states (70 atoms): 428 s on 32 vCPUs (Intel Xeon)."]}